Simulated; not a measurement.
{"formula": "NbRuP", "space_group": "Pnma", "property": "dilute substitutional solute", "of": {"solute": "Mn"}, "method": {"name": "r²SCAN supercell, relaxed in a fixed cell and corrected for its strain", "program": "dft", "known_error": "In pure non-magnetic metals, plain r²SCAN missed 22 measured heats of solution by 0.13 eV on average and up to 0.5, 32 changes of volume by 0.6 Å³ and up to 3.8, with transition metals' the worst, and 18 bindings with a vacancy by 0.07 eV and up to 0.2, and all three heats at saturation were 0.3 to 0.7 eV too high; no compound was checked."}, "notes": ["One atom of Mn took the place of one of Nb or Ru or P in a supercell of 48 atoms that repeats every 9.6 Å, and the atoms were relaxed in the fixed cell. Each of three unlike sites was calculated."], "values": {"replaces": "Nb", "heat_of_solution_from_its_element_eV": -0.25, "chemical_potential_of_the_replaced_atom_for_that_heat_from_its_element_eV": -1.52, "replaces_at_saturation": "Ru", "heat_of_solution_at_saturation_eV": 0.33, "change_of_volume_Å3_per_solute_atom": -1.3, "solute_moment_μB": 3.7}, "structure": {"cell": {"a": 6.344, "b": 3.718, "c": 7.166}, "sites": [["Nb", "4c", 0.0241, 0.25, 0.172], ["Ru", "4c", 0.1449, 0.25, 0.5625], ["P", "4c", 0.27, 0.25, 0.8758]], "relaxed_in": "r²SCAN", "starting_structure": "a calculated one from the Materials Project"}, "ground_state": {"method": "r²SCAN", "program": "dft", "energy_above_hull_meV_per_atom": 0, "magnetic_order": "none"}, "notes_on_the_results": {"notes": ["Its heat of solution on Nb is −0.25 eV, counted from antiferromagnetic δ-Mn (space group Im-3m, lower in r²SCAN than its usual form), so dissolving it gives off heat. That is for the growth of the host that favours the solute most, with a chemical potential, counted from the element at 0 K, of −1.52 eV for Nb, in equilibrium with solid RuP from the Materials Project. The heat would be −0.04 eV on Ru and 1.04 eV on P, in the growth that favours each. So those differences needn't be site preferences. The Mn prefers the site of Nb to that of Ru by 0.52 eV where the host is grown poorest in Nb, the site of Ru to that of Nb by 0.69 eV where it is poorest in Ru, and the site of Ru to that of Nb by 0.73 eV where it is poorest in P. At saturation the heat on Ru is 0.33 eV, with chemical potentials, counted from the elements at 0 K, of −0.10 eV for Mn and −0.31 eV for Ru, in equilibrium with solid NbMnP from the Materials Project. The higher the heat at saturation, the less dissolves.", "With the Mn on Nb, relaxing moves the nearest atoms: 5 P by under 0.01 Å; 6 Ru by between 0.06 Å inwards and 0.05 Å outwards; 2 Nb by 0.02 Å outwards. The Mn ends 0.03 Å off the site, and as nearest neighbours has 5 P at 2.62 to 2.68 Å, 6 Ru at 2.84 to 2.93 Å and 2 Nb at 3.13 Å. By the cell's stress and the host's bulk modulus, each atom of Mn would shrink the crystal by 1.3 Å³, or 9% of a mean atom's volume. The Mn has a moment of 3.67 μB. A real solute's may fluctuate or be screened, which this calculation can't show, and its size and heat depend on it. The cell has a net moment of 2.90 μB, along the solute's.", "On Ru the Mn would change the volume by −1.5 Å³, has a moment of 2.34 μB, and has 4 P at 2.35 to 2.44 Å and 2 Ru at 2.71 Å. On P it would change the volume by +3.2 Å³, has a moment of 2.46 μB, and has 4 Ru at 2.40 to 2.47 Å and 5 Nb at 2.62 to 2.70 Å.", "No site between the atoms was calculated. Each cell was relaxed again after the Mn had been pushed 0.3 Å off its place, so that no symmetry could hold it. That gained no more than 0.02 eV. A lower form may still have been missed. Zero-point motion and the entropy of vibrations are left out."]}, "run_times": {"this_property": ["Choice of a supercell: 2 s on 16 vCPUs (AMD EPYC).", "r²SCAN single point, 9 runs: from 11 s (12 atoms, 864 k-points) to 4.2 min (48 atoms, 6×6×6 k-mesh, spin-polarised) on 16 vCPUs (AMD EPYC), summing to 14 min.", "r²SCAN relaxation in a fixed cell, 12 runs (48 atoms, 3×3×3 k-mesh): from 26 s (4 steps) to 2.6 min (spin-polarised, 7 steps) on 16 vCPUs (AMD EPYC), summing to 15 min.", "Together these used 7.6 vCPU-hours.", "Its runs, timed or not, include those on the perfect crystal, but not any shared ones behind its elements' energies and its competing phases."]}}